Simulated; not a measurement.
{"formula": "Fr2NaVF6", "space_group": "C2/m", "property": "band gap", "method": {"name": "HSE06, without phonons or spin–orbit coupling, but for the values that name the coupling", "program": "dft", "known_error": "In our tests on 44 magnetic insulators of 3d metals, HSE06 missed the measured gap, mostly an edge of absorption, by 0.7 eV on average, and was usually too wide."}, "notes": ["The least direct gap is taken within one spin.", "Excitations within a partly filled d shell can absorb light far below this gap.", "That is with the moments along c, and is only an estimate, since a magnet's band edges may be other states in the two methods.", "Coordinates of k are in the reciprocal axes of the conventional cell.", "The remaining notes are on the crystal's structure and ground state.", "Nearly all the compounds of Fr from which the hull is built are copies of like elements' compounds, so a missing competing phase is likelier than usual.", "r²SCAN+U can choose the wrong magnetic order, or give one to a crystal that really has none.", "With a U, an order of the d orbitals can distort a crystal far more than it really does."], "caution": "The crystal's structure or ground state is in some doubt; see the notes after the results.", "structure": {"cell": {"a": 11.055, "b": 6.356, "c": 10.873, "beta": 109.95}, "sites": [["Fr", "4i", 0.127, 0, 0.3831], ["Fr", "4i", 0.2836, 0, 0.8469], ["Na", "4i", 0.4031, 0, 0.2093], ["V", "2a", 0, 0, 0], ["V", "2d", 0, 0.5, 0.5], ["F", "4i", 0.1831, 0, 0.109], ["F", "4i", 0.3984, 0, 0.6168], ["F", "8j", 0.0379, 0.2206, 0.8921], ["F", "8j", 0.1087, 0.2897, 0.6157]], "relaxed_in": "r²SCAN+U (U = 1 eV on V)", "starting_structure": "a guess, made by putting other elements into another crystal's structure, with its cell estimated from like compounds, by learned potentials and a fit to DFT's volumes"}, "values": {"band_gap_eV": 3.58, "gap_type": "indirect, but nearly direct", "valence_top_at": "zone-boundary point k = (0.5, 0.5, −0.5)", "conduction_bottom_at": "Γ", "least_direct_gap_eV": 3.6, "least_direct_gap_at": "Γ", "band_gap_with_spin_orbit_eV": 3.58, "sizes_of_the_largest_moments_within_atomic_spheres_μB": {"V": 1.56}}, "ground_state": {"method": "r²SCAN+U", "program": "dft", "energy_above_hull_meV_per_atom": 0, "band_gap_eV": 1.75, "band_gap_with_spin_orbit_eV": 1.75, "magnetic_order": "ferromagnetic", "kind_of_order_is_decided_in_this_method": false}, "notes_on_the_results": {"notes": ["Both edges belong to the majority spin.", "Spin–orbit coupling doesn't change the gap in r²SCAN+U on this structure, and so is taken not to change HSE06's.", "The remaining notes are on the crystal's structure and ground state.", "The crystal's structure is within 0.1 Å of space group R-3m.", "The crystal's relaxation began in space group R-3m with 20 atoms in the primitive cell, and didn't keep that symmetry.", "The magnetic order is undecided, since the lowest states are too close to rank with confidence."]}, "run_times": {"this_property": ["HSE06 single point with band energies (20 atoms, 18 k-points, bands at 4 k-points, spin-polarised): 55 s on 32 vCPUs (Intel Xeon)."]}}